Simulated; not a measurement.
{"material": "amorphous Al₅₅Hf₁₈La₁₆Ti₁₁ oxide", "nominal_atomic_percent": {"Al": 20.79, "Hf": 6.81, "La": 6.05, "O": 62.19, "Ti": 4.16}, "how_its_cells_were_made": "The learned potential PET-MAD-S 1.6 cooled 6 melts of about 100 atoms (starting temperature 3100 to 3400 K) at 67 to 75 K/ps, with its pressure corrected to DFT's, to 45% of their starting temperature, and then to 300 K in a few ps. VASP, in r²SCAN+rVV10 without spin, then relaxed each glass's atoms and volume at 0 K. Springs kept the hot anions from pairing. So fast a quench leaves more disorder than a real glass has, and the composition may really crystallise or unmix.", "cell": "Number 1 of 6. One cell's values scatter about the glass's.", "atoms_in_the_cell": {"Al": 20, "Hf": 7, "La": 6, "O": 61, "Ti": 4}, "structure": {"method": "A learned potential's quench, last relaxed in r²SCAN+rVV10 by our DFT code.", "cubic_cell_side_angstrom": 10.647, "positions_angstrom": {"Al": [[4.11, 5.14, 9.07], [10.58, 6.61, 1.1], [1.41, 1.83, 10.11], [0.14, 1.67, 7.38], [10.14, 1.79, 4.27], [2.19, 10.54, 5.25], [8.21, 3.45, 10.23], [0.99, 9.67, 7.41], [6.46, 4.23, 7.71], [8.16, 2.52, 2.03], [8.09, 5.75, 1.73], [5.67, 10.15, 6.99], [4.13, 9.91, 3.6], [3.79, 10.48, 9.04], [9.23, 4.34, 6.71], [4.2, 7.71, 5.73], [1.68, 3.5, 4.99], [5.09, 6.14, 3.14], [8.71, 9.54, 7.82], [10.15, 5.4, 4.16]], "Hf": [[1.1, 6.97, 6.02], [2.17, 7.52, 9.2], [2.17, 1.15, 2.48], [2.8, 4.26, 1.61], [7.24, 10.57, 3.7], [0.71, 4.56, 9.1], [8.97, 6.85, 9.02]], "La": [[5.0, 2.73, 4.31], [5.12, 8.54, 0.6], [7.49, 6.85, 5.36], [5.16, 2.26, 10.57], [9.69, 10.53, 0.31], [10.22, 9.01, 3.78]], "O": [[6.52, 3.05, 6.34], [2.67, 8.24, 0.31], [4.32, 3.42, 8.37], [4.09, 7.32, 2.32], [6.81, 3.41, 9.21], [9.11, 8.94, 9.43], [6.79, 6.33, 2.71], [2.75, 9.75, 2.52], [4.15, 4.53, 0.12], [4.34, 4.57, 2.97], [9.4, 4.54, 9.61], [1.64, 5.94, 1.61], [4.67, 0.01, 10.61], [1.4, 2.99, 7.97], [6.75, 1.9, 2.9], [5.07, 6.51, 4.82], [8.24, 1.85, 0.36], [5.72, 8.34, 6.5], [2.95, 1.42, 9.4], [4.42, 0.71, 7.52], [9.94, 7.0, 4.97], [1.1, 5.13, 4.89], [2.35, 9.5, 8.59], [7.74, 4.1, 1.22], [8.28, 7.91, 7.33], [2.42, 5.5, 8.76], [0.53, 7.93, 7.82], [1.13, 0.81, 0.87], [5.34, 5.6, 7.76], [1.78, 7.5, 3.93], [7.98, 8.94, 4.53], [1.45, 3.5, 0.1], [0.0, 1.35, 9.2], [2.95, 7.16, 6.79], [4.27, 6.99, 9.45], [0.32, 8.26, 1.69], [10.56, 5.38, 7.34], [8.65, 1.1, 4.98], [3.16, 3.09, 5.85], [9.07, 2.59, 7.26], [8.76, 10.45, 2.43], [0.4, 6.55, 9.97], [3.69, 9.3, 5.17], [10.05, 10.52, 7.22], [3.63, 2.25, 1.67], [9.67, 2.59, 2.85], [7.91, 5.27, 7.45], [8.84, 6.75, 0.49], [7.34, 0.06, 7.62], [0.29, 2.59, 5.62], [9.73, 5.73, 2.51], [3.46, 0.86, 4.19], [1.15, 9.13, 5.71], [5.15, 9.24, 8.63], [6.94, 7.16, 9.54], [1.77, 0.7, 6.8], [6.15, 0.5, 5.45], [5.64, 9.76, 2.8], [8.87, 4.6, 5.01], [1.87, 3.09, 3.27], [0.81, 0.54, 4.03]], "Ti": [[3.19, 2.26, 7.56], [7.65, 1.57, 6.46], [2.23, 7.78, 2.21], [5.7, 7.44, 8.32]]}}, "density": {"method": "The volume that VASP's r²SCAN+rVV10 gave after the learned potential's quench.", "known_error": "It was 4% from the measured density (root mean square) in 45 oxide glasses and dense films.", "g_per_cm3": 5.21}, "thermal_conductivity": {"method": "Calculated by the harmonic theory of Allen and Feldman, in r²SCAN+rVV10 without spin, by our plane-wave PAW DFT code. That relaxed the cell's atoms again at its volume, to 0.003 eV/Å, and found its force constants by perturbation theory, at 500 eV and Γ. They were interpolated to 4×4×4 wavevectors, with the long-ranged forces of the Born charges. A mode's diffusivity sums its couplings to the others by the heat flux, and we gave that sum's delta function a Gaussian's standard deviation of 1.3 meV, which is four spacings of the lower half of the modes. The modes have Bose–Einstein statistics, and the structure is frozen at every temperature. Anharmonicity, the long free paths of sound waves, any electrons' heat and a film's interfaces are left out.", "known_error": "It usually reads low, and it failed its check on films. For about 55 bulk oxide glasses at room temperature, it gave a median 0.8 of the measured value, and 0.65 to 1.1 for eight in ten. About a quarter of those were measured as diffusivities, which we multiplied by our own heat capacities. For 19 oxide and nitride films the median was 0.8 too, but that range was 0.5 to 1.6, and it predicted the changes between one laboratory's films no better than assuming none. In–Zn and In–Ga–Zn oxides read 0.45 to 0.75, and no oxide of Hf or Zr could be checked. Other temperatures are nearly unchecked, and the cold values can be much lower still, as Si₃N₄'s was at 100 K.", "at_300_k_w_per_m_k": 0.899, "along_x_y_and_z_at_300_k_w_per_m_k": [0.944, 0.901, 0.851], "by_temperature_w_per_m_k": {"100 K": 0.392, "150 K": 0.575, "200 K": 0.716, "250 K": 0.821, "300 K": 0.899, "400 K": 0.999, "500 K": 1.06, "600 K": 1.09}}, "dielectric_response": {"method": "Perturbation theory in r²SCAN+rVV10 by our DFT code, on a shifted 2×2×2 mesh, with the ions' part from the harmonic modes at Γ. One soft mode can dominate that part in a cell.", "known_error": "These weren't themselves checked against measurements. In 356 oxide cells both constants were a median 2% above those of a method in VASP, whose static constant erred by about 25% against measured oxides. That one was 1.6 to 1.8 times too high for five of nine films with much La or Zr, and only 0.4 to 0.6 of the four highest measured constants, those of Nb₂O₅, SrTa₂O₆, LaLuO₃ and a bismuth borate.", "electronic_dielectric_constant": 3.63, "static_dielectric_constant": 15.0, "mean_born_charges_e": {"Al": 2.85, "Hf": 4.86, "La": 4.1, "O": -2.2, "Ti": 4.59}}, "run_times": ["r²SCAN+rVV10 relaxation, perturbation theory with a field and Allen–Feldman sums in our DFT code (98 atoms): 518 s on 16 vCPUs (AMD EPYC)."]}